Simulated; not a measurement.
{"series": "on α-cristobalite SiO₂(101) with 4.9 single silanols per nm²: first M(NMe₂)₄ binds at O–H and loses NMe₂ as HNMe₂; and in this step the radical H takes a hydrogen from the grafted group's NMe₂", "what_changes": "the central atom M", "about": "These values are gathered from the members' own records, and the series may have further members that aren't given here. A pair of members is compared in the methods that have both. The methods disagree on it if two put it in opposite orders, each by more than any stated margin, and it's otherwise too close to tell if one is within that margin. Signs are counted likewise. A percentage is null where the mean size is within the margin. Agreement between methods doesn't show that they're right.", "quantities": [{"quantity": "the largest rise on the whole way from the reactants to the products, any desorption included, in eV", "methods_and_checks": ["Plane-wave PAW DFT on slabs in the DFT code, with no zero-point terms. A learned potential proposed the structures, r²SCAN+rVV10 converged them, and any other method is a single point on those. This sort of step hasn't been checked against measurements. Where 17 of our saddles' energies from the gas were set against experiments, mostly for small molecules on silicon and metals, r²SCAN+rVV10 was off by 0.38 eV on average (70% of their mean size), and too low in 16. On the same structures the error was 0.30 eV (55%) in rev-vdW-DF2, 0.28 eV (51%) in RPBE. RPBE has no dispersion term, so can put a state that dispersion binds, as it does a large adsorbed molecule, far too high. The methods' agreement is therefore also counted without it."], "members": [{"member": "Sn", "note": "No saddle was found. Its radical was aimed by rule, with no wider search.", "r²SCAN+rVV10": 0.03, "HSE06-D3(BJ)": 0.05, "rev-vdW-DF2": 0.03, "RPBE": 0.0, "ωB97M-V": 0.18}, {"member": "Zr", "note": "No saddle was found. Its own record lists a doubt. It counts from a metastable form of the surface, which other members may not. Its radical was aimed by rule, with no wider search.", "r²SCAN+rVV10": 0.1, "HSE06-D3(BJ)": 0.11, "rev-vdW-DF2": 0.1, "RPBE": 0.05, "ωB97M-V": 0.19}], "agreement": {"margin": 0.03, "all methods but RPBE": {"on_each_member's_sign": {"agree": 1, "disagree": 0, "too_close_to_tell": 1}, "on_each_pair's_order": {"agree": 0, "disagree": 0, "too_close_to_tell": 1}}, "all methods": {"on_each_member's_sign": {"agree": 1, "disagree": 0, "too_close_to_tell": 1}, "on_each_pair's_order": {"agree": 0, "disagree": 0, "too_close_to_tell": 1}}, "HSE06-D3(BJ) against r²SCAN+rVV10": {"on_each_member's_sign": {"agree": 1, "disagree": 0, "too_close_to_tell": 1}, "on_each_pair's_order": {"agree": 1, "disagree": 0}, "mean_difference": 0.015, "mean_absolute_difference_as_percent_of_the_mean_size": 23.1, "mean_absolute_difference_in_changes_between_members_as_percent_of_their_mean_size": 14.3}, "rev-vdW-DF2 against r²SCAN+rVV10": {"on_each_member's_sign": {"agree": 1, "disagree": 0, "too_close_to_tell": 1}, "on_each_pair's_order": {"agree": 1, "disagree": 0}, "mean_difference": 0.0, "mean_absolute_difference_as_percent_of_the_mean_size": 0.0, "mean_absolute_difference_in_changes_between_members_as_percent_of_their_mean_size": 0.0}, "ωB97M-V against r²SCAN+rVV10": {"on_each_member's_sign": {"agree": 1, "disagree": 0, "too_close_to_tell": 1}, "on_each_pair's_order": {"agree": 0, "disagree": 0, "too_close_to_tell": 1}, "mean_difference": 0.12, "mean_absolute_difference_as_percent_of_the_mean_size": 184.6, "mean_absolute_difference_in_changes_between_members_as_percent_of_their_mean_size": 85.7}, "RPBE against r²SCAN+rVV10": {"on_each_member's_sign": {"agree": 1, "disagree": 0, "too_close_to_tell": 1}, "on_each_pair's_order": {"agree": 1, "disagree": 0}, "mean_difference": -0.04, "mean_absolute_difference_as_percent_of_the_mean_size": 61.5, "mean_absolute_difference_in_changes_between_members_as_percent_of_their_mean_size": 28.6}}}, {"quantity": "the adsorption energy, in eV", "methods_and_checks": ["Plane-wave PAW DFT on slabs in the DFT code, with no zero-point terms. A learned potential proposed the structures, r²SCAN+rVV10 converged them, and any other method is a single point on those. This sort of step hasn't been checked against measurements. Where 17 of our saddles' energies from the gas were set against experiments, mostly for small molecules on silicon and metals, r²SCAN+rVV10 was off by 0.38 eV on average (70% of their mean size), and too low in 16. On the same structures the error was 0.30 eV (55%) in rev-vdW-DF2, 0.28 eV (51%) in RPBE. RPBE has no dispersion term, so can put a state that dispersion binds, as it does a large adsorbed molecule, far too high. The methods' agreement is therefore also counted without it."], "members": [{"member": "Sn", "note": "Its radical was aimed by rule, with no wider search.", "r²SCAN+rVV10": -0.12, "HSE06-D3(BJ)": 0.05, "rev-vdW-DF2": -0.18, "RPBE": 0.0, "ωB97M-V": 0.18}, {"member": "Zr", "note": "Its own record lists a doubt. It counts from a metastable form of the surface, which other members may not. Its radical was aimed by rule, with no wider search.", "r²SCAN+rVV10": -0.1, "HSE06-D3(BJ)": 0.06, "rev-vdW-DF2": -0.16, "RPBE": 0.05, "ωB97M-V": 0.19}], "agreement": {"margin": 0.03, "all methods but RPBE": {"on_each_member's_sign": {"agree": 0, "disagree": 2}, "on_each_pair's_order": {"agree": 0, "disagree": 0, "too_close_to_tell": 1}}, "all methods": {"on_each_member's_sign": {"agree": 0, "disagree": 2}, "on_each_pair's_order": {"agree": 0, "disagree": 0, "too_close_to_tell": 1}}, "HSE06-D3(BJ) against r²SCAN+rVV10": {"on_each_member's_sign": {"agree": 0, "disagree": 2}, "on_each_pair's_order": {"agree": 0, "disagree": 0, "too_close_to_tell": 1}, "mean_difference": 0.165, "mean_absolute_difference_as_percent_of_the_mean_size": 150.0, "mean_absolute_difference_in_changes_between_members_as_percent_of_their_mean_size": null}, "rev-vdW-DF2 against r²SCAN+rVV10": {"on_each_member's_sign": {"agree": 2, "disagree": 0}, "on_each_pair's_order": {"agree": 0, "disagree": 0, "too_close_to_tell": 1}, "mean_difference": -0.06, "mean_absolute_difference_as_percent_of_the_mean_size": 54.5, "mean_absolute_difference_in_changes_between_members_as_percent_of_their_mean_size": null}, "ωB97M-V against r²SCAN+rVV10": {"on_each_member's_sign": {"agree": 0, "disagree": 2}, "on_each_pair's_order": {"agree": 0, "disagree": 0, "too_close_to_tell": 1}, "mean_difference": 0.295, "mean_absolute_difference_as_percent_of_the_mean_size": 268.2, "mean_absolute_difference_in_changes_between_members_as_percent_of_their_mean_size": null}, "RPBE against r²SCAN+rVV10": {"on_each_member's_sign": {"agree": 0, "disagree": 1, "too_close_to_tell": 1}, "on_each_pair's_order": {"agree": 0, "disagree": 0, "too_close_to_tell": 1}, "mean_difference": 0.135, "mean_absolute_difference_as_percent_of_the_mean_size": 122.7, "mean_absolute_difference_in_changes_between_members_as_percent_of_their_mean_size": null}}}, {"quantity": "the reaction energy, in eV", "methods_and_checks": ["Plane-wave PAW DFT on slabs in the DFT code, with no zero-point terms. A learned potential proposed the structures, r²SCAN+rVV10 converged them, and any other method is a single point on those. This sort of step hasn't been checked against measurements. Where 17 of our saddles' energies from the gas were set against experiments, mostly for small molecules on silicon and metals, r²SCAN+rVV10 was off by 0.38 eV on average (70% of their mean size), and too low in 16. On the same structures the error was 0.30 eV (55%) in rev-vdW-DF2, 0.28 eV (51%) in RPBE. RPBE has no dispersion term, so can put a state that dispersion binds, as it does a large adsorbed molecule, far too high. The methods' agreement is therefore also counted without it."], "members": [{"member": "Sn", "note": "Its radical was aimed by rule, with no wider search.", "r²SCAN+rVV10": -0.67, "HSE06-D3(BJ)": -0.49, "rev-vdW-DF2": -0.76, "RPBE": -0.7, "ωB97M-V": -0.53}, {"member": "Zr", "note": "Its own record lists a doubt. It counts from a metastable form of the surface, which other members may not. Its radical was aimed by rule, with no wider search.", "r²SCAN+rVV10": -0.78, "HSE06-D3(BJ)": -0.58, "rev-vdW-DF2": -0.89, "RPBE": -0.81, "ωB97M-V": -0.58}], "agreement": {"margin": 0.03, "all methods but RPBE": {"on_each_member's_sign": {"agree": 2, "disagree": 0}, "on_each_pair's_order": {"agree": 1, "disagree": 0}}, "all methods": {"on_each_member's_sign": {"agree": 2, "disagree": 0}, "on_each_pair's_order": {"agree": 1, "disagree": 0}}, "HSE06-D3(BJ) against r²SCAN+rVV10": {"on_each_member's_sign": {"agree": 2, "disagree": 0}, "on_each_pair's_order": {"agree": 1, "disagree": 0}, "mean_difference": 0.19, "mean_absolute_difference_as_percent_of_the_mean_size": 26.2, "mean_absolute_difference_in_changes_between_members_as_percent_of_their_mean_size": 18.2}, "rev-vdW-DF2 against r²SCAN+rVV10": {"on_each_member's_sign": {"agree": 2, "disagree": 0}, "on_each_pair's_order": {"agree": 1, "disagree": 0}, "mean_difference": -0.1, "mean_absolute_difference_as_percent_of_the_mean_size": 13.8, "mean_absolute_difference_in_changes_between_members_as_percent_of_their_mean_size": 18.2}, "ωB97M-V against r²SCAN+rVV10": {"on_each_member's_sign": {"agree": 2, "disagree": 0}, "on_each_pair's_order": {"agree": 1, "disagree": 0}, "mean_difference": 0.17, "mean_absolute_difference_as_percent_of_the_mean_size": 23.4, "mean_absolute_difference_in_changes_between_members_as_percent_of_their_mean_size": 54.5}, "RPBE against r²SCAN+rVV10": {"on_each_member's_sign": {"agree": 2, "disagree": 0}, "on_each_pair's_order": {"agree": 1, "disagree": 0}, "mean_difference": -0.03, "mean_absolute_difference_as_percent_of_the_mean_size": 4.1, "mean_absolute_difference_in_changes_between_members_as_percent_of_their_mean_size": 0.0}}}]}